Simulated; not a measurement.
{"series": "Adatoms on Cu(100) with Pd in a quarter of its top layer", "what_changes": "the adatom", "about": "These values are gathered from the members' own records, and the series may have further members that aren't given here. A pair of members is compared in the methods that have both. The methods disagree on it if two put it in opposite orders, each by more than any stated margin, and it's otherwise too close to tell if one is within that margin. Signs are counted likewise. A percentage is null where the mean size is within the margin. Agreement between methods doesn't show that they're right.", "quantities": [{"quantity": "barrier for hopping, in the easiest direction, in eV", "methods_and_checks": ["Plane-wave PAW in the DFT code. Sites and paths were searched on a learned potential that was corrected to each member's first method, and were converged in every semilocal one, while any hybrid's values are single points. A barrier for hopping is the highest saddle on the lowest route that was found from the adatom's lowest site to a copy of it, less that site's energy. On flat faces, mostly of metals, r²SCAN+rVV10's barriers have a median error of 26% against 87 measurements, which misses our mark of 20%. No strained, capped, alloyed or partly covered metal was among them."], "members": [{"member": "Co", "r²SCAN+rVV10": 0.643, "PBEsol": 0.764, "RPBE": 0.568}, {"member": "Cu", "r²SCAN+rVV10": 0.63, "PBEsol": 0.635, "RPBE": 0.51}, {"member": "Mo", "r²SCAN+rVV10": 0.451, "PBEsol": 0.628, "RPBE": 0.465}, {"member": "Ru", "r²SCAN+rVV10": 0.801, "PBEsol": 0.984, "RPBE": 0.807}, {"member": "W", "note": "Its own record lists a doubt.", "r²SCAN+rVV10": 0.73, "PBEsol": 0.973, "RPBE": 0.73}], "agreement": {"margin": 0.02, "all methods": {"on_each_member's_sign": {"agree": 5, "disagree": 0}, "on_each_pair's_order": {"agree": 7, "disagree": 0, "too_close_to_tell": 3}}, "PBEsol against r²SCAN+rVV10": {"on_each_member's_sign": {"agree": 5, "disagree": 0}, "on_each_pair's_order": {"agree": 7, "disagree": 0, "too_close_to_tell": 3}, "mean_difference": 0.146, "mean_absolute_difference_as_percent_of_the_mean_size": 22.4, "mean_absolute_difference_in_changes_between_members_as_percent_of_their_mean_size": 67.2}, "RPBE against r²SCAN+rVV10": {"on_each_member's_sign": {"agree": 5, "disagree": 0}, "on_each_pair's_order": {"agree": 9, "disagree": 0, "too_close_to_tell": 1}, "mean_difference": -0.035, "mean_absolute_difference_as_percent_of_the_mean_size": 6.6, "mean_absolute_difference_in_changes_between_members_as_percent_of_their_mean_size": 43.6}}}, {"quantity": "adsorption energy, in eV", "methods_and_checks": ["Plane-wave PAW in the DFT code. Sites and paths were searched on a learned potential that was corrected to each member's first method, and were converged in every semilocal one, while any hybrid's values are single points. An adsorption energy is from the clean slab and the free atom, and is negative where the atom binds. Against 26 measured adsorption energies of metal atoms, nearly all on metals, r²SCAN+rVV10's median error is 26% (0.53 eV; always guessing the measured median gives 15%), and it binds too strongly in 21. That misses our mark of 10%."], "members": [{"member": "Co", "r²SCAN+rVV10": -3.432, "PBEsol": -3.718, "RPBE": -2.637}, {"member": "Cu", "r²SCAN+rVV10": -3.413, "PBEsol": -3.373, "RPBE": -2.498}, {"member": "Mo", "r²SCAN+rVV10": -2.747, "PBEsol": -3.282, "RPBE": -2.263}, {"member": "Ru", "r²SCAN+rVV10": -3.79, "PBEsol": -4.418, "RPBE": -3.091}, {"member": "W", "note": "Its own record lists a doubt.", "r²SCAN+rVV10": -3.645, "PBEsol": -4.366, "RPBE": -3.128}], "agreement": {"margin": 0.02, "all methods": {"on_each_member's_sign": {"agree": 5, "disagree": 0}, "on_each_pair's_order": {"agree": 8, "disagree": 1, "too_close_to_tell": 1}}, "PBEsol against r²SCAN+rVV10": {"on_each_member's_sign": {"agree": 5, "disagree": 0}, "on_each_pair's_order": {"agree": 9, "disagree": 0, "too_close_to_tell": 1}, "mean_difference": -0.426, "mean_absolute_difference_as_percent_of_the_mean_size": 13.0, "mean_absolute_difference_in_changes_between_members_as_percent_of_their_mean_size": 80.4}, "RPBE against r²SCAN+rVV10": {"on_each_member's_sign": {"agree": 5, "disagree": 0}, "on_each_pair's_order": {"agree": 8, "disagree": 1, "too_close_to_tell": 1}, "mean_difference": 0.682, "mean_absolute_difference_as_percent_of_the_mean_size": 20.0, "mean_absolute_difference_in_changes_between_members_as_percent_of_their_mean_size": 49.2}}}]}